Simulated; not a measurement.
{"material": "amorphous Hf₀.₈Al₀.₂O₁.₉ on Si₃Ge", "family": "amorphous insulators on silicon, germanium and other cubic channels", "design": {"channel": "Si3Ge", "host": "Hf", "guest": "Al", "share": 0.2, "nitrogen": 0}, "what": "one periodic stack of amorphous Hf₀.₈Al₀.₂O₁.₉ and Si₃Ge(001), with two interfaces", "formula": "Al8Hf32Ge24O92Si64", "method": "A stack is periodic, with two abrupt interfaces on Si₃Ge(001), and has no native oxide, interlayer, hydrogen or fixed charge. The insulator has just enough extra anions to take the electrons of the faces' cut bonds. The channel is an unstrained, ordered cell of eight atoms, and not a random alloy. The insulator was melted and quenched between the faces by the learned potential PET-MAD, with every mass set to 25 u, under restraints that keep the channel whole, its back bonds free of anions, the anions apart and the film unpolarised. Then r²SCAN relaxed it for up to about eight steps at one k-point, with the channel's inner planes held, and lined up the two sides by the potentials at their atoms. The insulator's edges are medians over 6 cells of the glass alone, which PET-MAD quenched and r²SCAN relaxed. They are from PBE0 with 1/ε∞ of exact exchange, in one snapshot of PET-MAD's zero-point and 300 K vibrations. The channel's edges are HSE06's at r²SCAN's lattice, with the valence edge raised as spin–orbit coupling raises r²SCAN's. The code is our DFT code, but for the channel's lattice and spin–orbit shift and the glass's ε∞, which are VASP's.", "check_against_measurements": {"summary": "This method failed its check, against internal photoemission from one group on 12 channels and photoemission from seven groups on silicon. Between channels, a change in the insulator's conduction edge over the channel's valence edge was 0.68 eV off (root mean square), where 0.5 was allowed and predicting no change gives 0.70. A change of insulator was 0.69 eV off for electrons, against 0.64, and 0.87 for holes, against 0.92. Without silica, both were about twice as far off as predicting no change. Against internal photoemission, the conduction edges of insulators other than silica lay 0.5 eV too low on silicon, on average, and 0.5 eV too high on germanium. Barriers for holes were 0.7 eV too high on average, and Al₂O₃'s and HfO₂'s on silicon 0.9 to 2.3 eV too high. Nine of the alloy channels weren't compared, SiGe among them. The channel's gap, which the barrier for electrons subtracts, is unchecked, as are the density, the permittivity and the bonds.", "properties": {}}, "caveats": ["The potential feels no long-range field, and it sets where the ions near the interface end up, and so the interface's dipole. Melting eight pairs again in r²SCAN moved their mean barriers by up to 0.7 eV, and the standard errors leave that out.", "A stack has a gap if r²SCAN gives it over 0.3 eV at its one k-point. The others are averaged in, and the mean is unsound if they are the majority.", "By our own rule, a cell is partly crystallised if its cations' strongest Bragg peak is over half a perfect crystal's. Glassy ones have 0.15 to 0.4 of it, and some lie between.", "The hybrid's gaps of these glasses can miss those of real films by about 2 eV either way. Silica's is 9.9 eV against a measured 8.9 (Afanas'ev and Stesmans, 2000)."], "against_photoemission": "This very pair wasn't compared. In the check's HfO₂ on Si, the insulator's conduction edge over the channel's valence edge is 0.65 eV below the median of 3 series of measurements (whose values span 0.1 eV), and the barrier for holes is 1.12 eV above the median of 6 series of measurements (whose values span 0.6 eV). In the check's Hf₀.₉Si₀.₁O₂ on Si, the insulator's conduction edge over the channel's valence edge is 0.25 eV below one group's measured value, and the barrier for holes is 0.63 eV above one group's measured value. This design may miss by another amount.", "this_stack": {"electron_barrier_ev": 1.728, "hole_barrier_ev": 3.746, "r2scan_gap_at_one_k_point_ev": 1.124}, "mean_of_all_stacks": {"electron_barrier_ev": 1.538, "hole_barrier_ev": 3.936, "percent_with_a_gap": 100.0}, "partly_crystallised": false, "strongest_bragg_peak_of_the_cations": 0.188, "mean_atom_of_the_channel_faces": {"bonds_to_insulator_anions": 2.0, "bonds_to_insulator_cations": 0.0, "bonds_along_the_face": 0.0, "share_with_under_four_bonds": 0.0}, "largest_force_left_ev_angstrom": 0.07, "quench_ps": 13.8, "structure_from_learned_potential": {"lattice_angstrom": [[10.99, 0.0, 0.0], [0.0, 10.99, 0.0], [0.0, 0.0, 30.02]], "sites_fractional": [["Si", 0.9739, 0.9832, 0.4654], ["Si", 0.2668, 0.264, 0.4613], ["Si", 0.9871, 0.4904, 0.4584], ["Si", 0.2927, 0.7698, 0.4643], ["Si", 0.4883, 0.9817, 0.4572], ["Si", 0.7822, 0.2869, 0.455], ["Si", 0.4802, 0.4652, 0.4662], ["Si", 0.7808, 0.7707, 0.4516], ["Ge", 0.1263, 0.3724, 0.4151], ["Si", 0.3771, 0.1259, 0.4147], ["Ge", 0.1278, 0.8724, 0.4213], ["Si", 0.3872, 0.6227, 0.4178], ["Ge", 0.625, 0.379, 0.4135], ["Si", 0.8821, 0.1283, 0.4152], ["Ge", 0.6267, 0.8733, 0.4112], ["Si", 0.8903, 0.6308, 0.4093], ["Si", 0.0027, 0.2497, 0.3672], ["Ge", 0.2485, 0.0005, 0.3691], ["Si", 0.0109, 0.7559, 0.3662], ["Ge", 0.2532, 0.5035, 0.369], ["Si", 0.5004, 0.2492, 0.3673], ["Ge", 0.7528, 0.0062, 0.3669], ["Si", 0.5013, 0.746, 0.367], ["Ge", 0.7524, 0.507, 0.3662], ["Si", 0.1236, 0.1264, 0.3203], ["Si", 0.3764, 0.3736, 0.3203], ["Si", 0.1236, 0.6264, 0.3203], ["Si", 0.3764, 0.8736, 0.3203], ["Si", 0.6236, 0.1264, 0.3203], ["Si", 0.8764, 0.3736, 0.3203], ["Si", 0.6236, 0.6264, 0.3203], ["Si", 0.8764, 0.8736, 0.3203], ["Si", 0.9986, 0.0014, 0.2756], ["Si", 0.2514, 0.2486, 0.2756], ["Si", 0.9986, 0.5014, 0.2756], ["Si", 0.2514, 0.7486, 0.2756], ["Si", 0.4986, 0.0014, 0.2756], ["Si", 0.7514, 0.2486, 0.2756], ["Si", 0.4986, 0.5014, 0.2756], ["Si", 0.7514, 0.7486, 0.2756], ["Ge", 0.1236, 0.3736, 0.2298], ["Si", 0.3764, 0.1264, 0.2298], ["Ge", 0.1236, 0.8736, 0.2298], ["Si", 0.3764, 0.6264, 0.2298], ["Ge", 0.6236, 0.3736, 0.2298], ["Si", 0.8764, 0.1264, 0.2298], ["Ge", 0.6236, 0.8736, 0.2298], ["Si", 0.8764, 0.6264, 0.2298], ["Si", 0.9986, 0.2486, 0.183], ["Ge", 0.2514, 0.0014, 0.183], ["Si", 0.9986, 0.7486, 0.183], ["Ge", 0.2514, 0.5014, 0.183], ["Si", 0.4986, 0.2486, 0.183], ["Ge", 0.7514, 0.0014, 0.183], ["Si", 0.4986, 0.7486, 0.183], ["Ge", 0.7514, 0.5014, 0.183], ["Si", 0.1236, 0.1264, 0.1373], ["Si", 0.3764, 0.3736, 0.1373], ["Si", 0.1236, 0.6264, 0.1373], ["Si", 0.3764, 0.8736, 0.1373], ["Si", 0.6236, 0.1264, 0.1373], ["Si", 0.8764, 0.3736, 0.1373], ["Si", 0.6236, 0.6264, 0.1373], ["Si", 0.8764, 0.8736, 0.1373], ["Si", 0.9947, 0.0009, 0.0947], ["Si", 0.2513, 0.2529, 0.0917], ["Si", 0.9964, 0.5012, 0.0914], ["Si", 0.253, 0.7481, 0.0941], ["Si", 0.5024, 0.9969, 0.0924], ["Si", 0.7512, 0.2504, 0.0908], ["Si", 0.5039, 0.4958, 0.0902], ["Si", 0.7506, 0.7512, 0.0904], ["Ge", 0.1167, 0.3722, 0.0448], ["Si", 0.3865, 0.1303, 0.0493], ["Ge", 0.1193, 0.872, 0.0527], ["Si", 0.3772, 0.6276, 0.0483], ["Ge", 0.6329, 0.3722, 0.0396], ["Si", 0.8763, 0.1214, 0.0472], ["Ge", 0.6189, 0.8695, 0.0426], ["Si", 0.8792, 0.6297, 0.0445], ["Si", 0.0167, 0.2193, 0.0012], ["Ge", 0.2346, 0.0178, 0.011], ["Si", 0.0257, 0.7335, 0.0024], ["Ge", 0.2337, 0.5214, 0.0026], ["Si", 0.5257, 0.2174, 0.9983], ["Ge", 0.7411, 0.0089, 0.9962], ["Si", 0.511, 0.7222, 0.9979], ["Ge", 0.7482, 0.5321, 0.9883], ["O", 0.7716, 0.8087, 0.5718], ["O", 0.0048, 0.2168, 0.8306], ["O", 0.8114, 0.291, 0.5879], ["O", 0.1369, 0.3041, 0.891], ["Hf", 0.4783, 0.7473, 0.8838], ["O", 0.6497, 0.4394, 0.6217], ["O", 0.3881, 0.3443, 0.8712], ["O", 0.7106, 0.3423, 0.7203], ["O", 0.8148, 0.5204, 0.5594], ["O", 0.6598, 0.394, 0.9256], ["O", 0.6764, 0.0003, 0.8109], ["Hf", 0.3033, 0.8965, 0.6229], ["Hf", 0.0659, 0.3968, 0.8307], ["O", 0.0179, 0.0798, 0.5995], ["Hf", 0.7047, 0.1509, 0.621], ["O", 0.6052, 0.6557, 0.5675], ["Al", 0.7526, 0.6661, 0.5454], ["Hf", 0.9943, 0.0408, 0.665], ["O", 0.7005, 0.5308, 0.7975], ["Hf", 0.7087, 0.9965, 0.8808], ["O", 0.45, 0.5947, 0.6251], ["Hf", 0.8657, 0.7697, 0.8965], ["O", 0.4447, 0.9162, 0.7535], ["O", 0.857, 0.9093, 0.8505], ["Hf", 0.1838, 0.6755, 0.8389], ["O", 0.8302, 0.6496, 0.851], ["O", 0.278, 0.7059, 0.5144], ["O", 0.2991, 0.2618, 0.6129], ["O", 0.7318, 0.681, 0.4895], ["O", 0.4444, 0.8173, 0.5862], ["O", 0.9027, 0.8978, 0.6394], ["O", 0.8419, 0.1451, 0.7667], ["O", 0.0025, 0.0324, 0.5154], ["O", 0.5521, 0.102, 0.8728], ["O", 0.5649, 0.5861, 0.8664], ["O", 0.8842, 0.7729, 0.7703], ["O", 0.2734, 0.516, 0.5683], ["Hf", 0.7312, 0.4989, 0.8773], ["Hf", 0.5346, 0.2933, 0.7232], ["O", 0.194, 0.0131, 0.7548], ["O", 0.2045, 0.3296, 0.7904], ["Hf", 0.6658, 0.3934, 0.5603], ["O", 0.2775, 0.7747, 0.8873], ["O", 0.0384, 0.7197, 0.6907], ["Al", 0.3498, 0.3098, 0.8154], ["O", 0.6131, 0.6185, 0.9942], ["O", 0.5518, 0.2168, 0.6603], ["O", 0.9518, 0.2504, 0.9546], ["O", 0.2409, 0.5157, 0.662], ["Hf", 0.5231, 0.5487, 0.799], ["Hf", 0.8722, 0.5939, 0.786], ["O", 0.4035, 0.0229, 0.6601], ["O", 0.6425, 0.9768, 0.6381], ["O", 0.1319, 0.6424, 0.9834], ["O", 0.884, 0.4149, 0.6661], ["O", 0.9857, 0.8047, 0.9562], ["Hf", 0.0064, 0.1713, 0.8968], ["Hf", 0.4963, 0.0358, 0.8043], ["Al", 0.2342, 0.4175, 0.6128], ["Hf", 0.8881, 0.2804, 0.7176], ["Al", 0.2589, 0.4027, 0.9031], ["Hf", 0.5532, 0.962, 0.7004], ["O", 0.7245, 0.9017, 0.7247], ["O", 0.7896, 0.9599, 0.942], ["O", 0.658, 0.3293, 0.8426], ["Al", 0.1464, 0.6507, 0.6522], ["O", 0.0857, 0.014, 0.8976], ["O", 0.4529, 0.2565, 0.9541], ["O", 0.9206, 0.3843, 0.7737], ["O", 0.8635, 0.8813, 0.4749], ["O", 0.5577, 0.0366, 0.4998], ["Al", 0.3905, 0.7867, 0.7858], ["O", 0.8207, 0.1519, 0.8767], ["O", 0.0933, 0.3373, 0.5944], ["O", 0.7598, 0.0549, 0.5647], ["O", 0.37, 0.3672, 0.4725], ["O", 0.2611, 0.0226, 0.5808], ["Al", 0.3938, 0.1818, 0.6506], ["Hf", 0.4127, 0.6303, 0.6863], ["Hf", 0.4203, 0.6348, 0.5629], ["O", 0.6502, 0.8224, 0.8893], ["O", 0.3487, 0.2395, 0.7052], ["O", 0.381, 0.654, 0.8275], ["Hf", 0.1471, 0.8558, 0.7254], ["O", 0.0451, 0.7504, 0.8758], ["Hf", 0.2127, 0.183, 0.7455], ["O", 0.4587, 0.3834, 0.7817], ["O", 0.4608, 0.7552, 0.9495], ["O", 0.3889, 0.8805, 0.4745], ["O", 0.713, 0.2558, 0.5022], ["Hf", 0.9327, 0.4246, 0.6022], ["O", 0.881, 0.3899, 0.4714], ["O", 0.9691, 0.9383, 0.7241], ["O", 0.4491, 0.8755, 0.834], ["O", 0.2122, 0.7393, 0.6061], ["O", 0.1276, 0.1266, 0.9881], ["O", 0.2688, 0.7473, 0.6892], ["O", 0.0147, 0.7926, 0.5493], ["O", 0.266, 0.9289, 0.964], ["Hf", 0.9134, 0.9323, 0.5682], ["O", 0.8898, 0.4095, 0.8583], ["Hf", 0.1214, 0.6513, 0.5513], ["O", 0.0592, 0.1998, 0.7075], ["Hf", 0.8306, 0.9515, 0.7787], ["O", 0.2926, 0.4681, 0.9525], ["O", 0.0442, 0.577, 0.6093], ["Hf", 0.8599, 0.7751, 0.6963], ["O", 0.0439, 0.5479, 0.5037], ["O", 0.6294, 0.1224, 0.9786], ["O", 0.5238, 0.4878, 0.5189], ["O", 0.0502, 0.5728, 0.8043], ["O", 0.8232, 0.5997, 0.721], ["Al", 0.6532, 0.1265, 0.5291], ["Hf", 0.6179, 0.7971, 0.6141], ["O", 0.5109, 0.794, 0.674], ["Hf", 0.7084, 0.5063, 0.6787], ["O", 0.5335, 0.4861, 0.7043], ["Hf", 0.549, 0.2758, 0.8974], ["O", 0.4704, 0.672, 0.7529], ["O", 0.56, 0.12, 0.7446], ["O", 0.2249, 0.7769, 0.7819], ["O", 0.7974, 0.5969, 0.9335], ["O", 0.2008, 0.5047, 0.8625], ["O", 0.2098, 0.2143, 0.5079], ["O", 0.5877, 0.2214, 0.5718], ["Hf", 0.1621, 0.1659, 0.5686], ["O", 0.1597, 0.9553, 0.6665], ["Hf", 0.1484, 0.8628, 0.9209], ["O", 0.3596, 0.1582, 0.8006], ["Hf", 0.8206, 0.2598, 0.8211], ["O", 0.7283, 0.6884, 0.6542], ["O", 0.8377, 0.152, 0.6692]]}, "structure_after_r2scan": {"lattice_angstrom": [[10.99, 0.0, 0.0], [0.0, 10.99, 0.0], [0.0, 0.0, 30.02]], "sites_fractional": [["Si", 0.9694, 0.9902, 0.4649], ["Si", 0.2629, 0.268, 0.4584], ["Si", 0.977, 0.4916, 0.4568], ["Si", 0.2827, 0.773, 0.4616], ["Si", 0.4807, 0.9819, 0.4546], ["Si", 0.7749, 0.285, 0.454], ["Si", 0.4813, 0.4613, 0.4624], ["Si", 0.7786, 0.7765, 0.4517], ["Ge", 0.1217, 0.3774, 0.4141], ["Si", 0.3729, 0.128, 0.4134], ["Ge", 0.1215, 0.8758, 0.4207], ["Si", 0.3844, 0.6236, 0.4184], ["Ge", 0.622, 0.376, 0.4106], ["Si", 0.8794, 0.1309, 0.4145], ["Ge", 0.623, 0.8742, 0.4109], ["Si", 0.885, 0.6353, 0.4091], ["Si", 0.0017, 0.2504, 0.3664], ["Ge", 0.247, 0.0003, 0.368], ["Si", 0.0087, 0.7554, 0.3656], ["Ge", 0.2534, 0.5047, 0.3682], ["Si", 0.4983, 0.2468, 0.3657], ["Ge", 0.7524, 0.0055, 0.3664], ["Si", 0.4996, 0.7449, 0.3665], ["Ge", 0.752, 0.5069, 0.3656], ["Si", 0.1236, 0.1264, 0.3203], ["Si", 0.3764, 0.3736, 0.3203], ["Si", 0.1236, 0.6264, 0.3203], ["Si", 0.3764, 0.8736, 0.3203], ["Si", 0.6236, 0.1264, 0.3203], ["Si", 0.8764, 0.3736, 0.3203], ["Si", 0.6236, 0.6264, 0.3203], ["Si", 0.8764, 0.8736, 0.3203], ["Si", 0.9986, 0.0014, 0.2756], ["Si", 0.2514, 0.2486, 0.2756], ["Si", 0.9986, 0.5014, 0.2756], ["Si", 0.2514, 0.7486, 0.2756], ["Si", 0.4986, 0.0014, 0.2756], ["Si", 0.7514, 0.2486, 0.2756], ["Si", 0.4986, 0.5014, 0.2756], ["Si", 0.7514, 0.7486, 0.2756], ["Ge", 0.1236, 0.3736, 0.2298], ["Si", 0.3764, 0.1264, 0.2298], ["Ge", 0.1236, 0.8736, 0.2298], ["Si", 0.3764, 0.6264, 0.2298], ["Ge", 0.6236, 0.3736, 0.2298], ["Si", 0.8764, 0.1264, 0.2298], ["Ge", 0.6236, 0.8736, 0.2298], ["Si", 0.8764, 0.6264, 0.2298], ["Si", 0.9986, 0.2486, 0.183], ["Ge", 0.2514, 0.0014, 0.183], ["Si", 0.9986, 0.7486, 0.183], ["Ge", 0.2514, 0.5014, 0.183], ["Si", 0.4986, 0.2486, 0.183], ["Ge", 0.7514, 0.0014, 0.183], ["Si", 0.4986, 0.7486, 0.183], ["Ge", 0.7514, 0.5014, 0.183], ["Si", 0.1236, 0.1264, 0.1373], ["Si", 0.3764, 0.3736, 0.1373], ["Si", 0.1236, 0.6264, 0.1373], ["Si", 0.3764, 0.8736, 0.1373], ["Si", 0.6236, 0.1264, 0.1373], ["Si", 0.8764, 0.3736, 0.1373], ["Si", 0.6236, 0.6264, 0.1373], ["Si", 0.8764, 0.8736, 0.1373], ["Si", 0.9949, 0.9998, 0.0942], ["Si", 0.25, 0.2536, 0.0915], ["Si", 0.9957, 0.5011, 0.0916], ["Si", 0.2517, 0.7488, 0.0943], ["Si", 0.501, 0.9976, 0.0924], ["Si", 0.7499, 0.2503, 0.0901], ["Si", 0.5035, 0.4952, 0.0898], ["Si", 0.7474, 0.7529, 0.0906], ["Ge", 0.1137, 0.3715, 0.0444], ["Si", 0.3841, 0.1294, 0.049], ["Ge", 0.1206, 0.8724, 0.0512], ["Si", 0.3728, 0.6248, 0.0488], ["Ge", 0.6304, 0.371, 0.0376], ["Si", 0.8731, 0.1181, 0.0467], ["Ge", 0.6133, 0.8684, 0.0418], ["Si", 0.876, 0.6311, 0.0455], ["Si", 0.0116, 0.2184, 0.0016], ["Ge", 0.2337, 0.0201, 0.0091], ["Si", 0.0217, 0.7326, 0.0034], ["Ge", 0.2292, 0.5215, 0.0027], ["Si", 0.5229, 0.2131, 0.9978], ["Ge", 0.7368, 0.0053, 0.9956], ["Si", 0.5002, 0.722, 0.9984], ["Ge", 0.7402, 0.5383, 0.9902], ["O", 0.746, 0.8008, 0.5758], ["O", 0.9809, 0.2244, 0.8306], ["O", 0.7972, 0.2897, 0.5883], ["O", 0.1158, 0.3087, 0.8897], ["Hf", 0.4519, 0.7516, 0.8854], ["O", 0.6258, 0.4422, 0.6202], ["O", 0.3635, 0.3515, 0.87], ["O", 0.6873, 0.3469, 0.7201], ["O", 0.7903, 0.5248, 0.5613], ["O", 0.6394, 0.399, 0.9254], ["O", 0.6501, 0.0015, 0.8115], ["Hf", 0.2719, 0.9187, 0.6209], ["Hf", 0.0431, 0.4037, 0.8307], ["O", 0.9832, 0.0779, 0.6006], ["Hf", 0.6824, 0.1475, 0.6213], ["O", 0.5622, 0.677, 0.5582], ["Al", 0.7186, 0.6658, 0.5451], ["Hf", 0.9678, 0.0464, 0.6663], ["O", 0.6741, 0.5412, 0.7969], ["Hf", 0.6848, 0.0013, 0.8814], ["O", 0.4497, 0.6314, 0.6263], ["Hf", 0.8514, 0.7776, 0.8981], ["O", 0.4204, 0.9213, 0.7541], ["O", 0.8313, 0.9141, 0.8504], ["Hf", 0.1597, 0.6822, 0.8392], ["O", 0.8053, 0.6601, 0.852], ["O", 0.2527, 0.719, 0.5125], ["O", 0.294, 0.2822, 0.614], ["O", 0.7323, 0.6865, 0.4896], ["O", 0.4176, 0.8458, 0.5877], ["O", 0.8745, 0.8998, 0.6413], ["O", 0.8168, 0.15, 0.7673], ["O", 0.9975, 0.0463, 0.5152], ["O", 0.5306, 0.1116, 0.8715], ["O", 0.5411, 0.5918, 0.8675], ["O", 0.8565, 0.7765, 0.7699], ["O", 0.257, 0.5282, 0.5675], ["Hf", 0.7102, 0.5081, 0.8788], ["Hf", 0.5116, 0.2991, 0.7238], ["O", 0.1708, 0.018, 0.7518], ["O", 0.1795, 0.3374, 0.7895], ["Hf", 0.6504, 0.3869, 0.5591], ["O", 0.254, 0.7772, 0.8883], ["O", 0.0139, 0.7239, 0.6882], ["Al", 0.3241, 0.3142, 0.8147], ["O", 0.6034, 0.6216, 0.9893], ["O", 0.5345, 0.2153, 0.6614], ["O", 0.9427, 0.25, 0.9554], ["O", 0.2296, 0.5255, 0.6588], ["Hf", 0.4978, 0.5523, 0.8009], ["Hf", 0.8467, 0.5988, 0.7868], ["O", 0.3762, 0.0333, 0.6587], ["O", 0.6175, 0.9766, 0.6381], ["O", 0.125, 0.6406, 0.9833], ["O", 0.8632, 0.4166, 0.665], ["O", 0.9776, 0.8058, 0.9578], ["Hf", 0.986, 0.1745, 0.8964], ["Hf", 0.4696, 0.0404, 0.8056], ["Al", 0.2177, 0.4204, 0.6096], ["Hf", 0.8647, 0.2865, 0.7177], ["Al", 0.2356, 0.4086, 0.9027], ["Hf", 0.5285, 0.9708, 0.701], ["O", 0.6989, 0.9084, 0.7248], ["O", 0.7794, 0.9514, 0.9401], ["O", 0.6351, 0.3392, 0.8418], ["Al", 0.1295, 0.6568, 0.6514], ["O", 0.0665, 0.0187, 0.896], ["O", 0.4449, 0.2523, 0.9545], ["O", 0.8965, 0.3893, 0.7733], ["O", 0.8583, 0.8904, 0.4754], ["O", 0.5484, 0.0358, 0.4975], ["Al", 0.366, 0.7915, 0.7863], ["O", 0.7989, 0.1581, 0.8773], ["O", 0.0728, 0.3363, 0.5888], ["O", 0.7418, 0.0508, 0.5645], ["O", 0.367, 0.3688, 0.4716], ["O", 0.2231, 0.037, 0.5776], ["Al", 0.374, 0.1934, 0.6503], ["Hf", 0.3901, 0.6367, 0.6873], ["Hf", 0.3803, 0.6691, 0.5666], ["O", 0.6156, 0.8345, 0.8899], ["O", 0.3271, 0.244, 0.7058], ["O", 0.3546, 0.6577, 0.8279], ["Hf", 0.1216, 0.8581, 0.7251], ["O", 0.0241, 0.7621, 0.8753], ["Hf", 0.1902, 0.1882, 0.7452], ["O", 0.4335, 0.3881, 0.7813], ["O", 0.4383, 0.7541, 0.9514], ["O", 0.381, 0.881, 0.4723], ["O", 0.7092, 0.2491, 0.5014], ["Hf", 0.9133, 0.4265, 0.6012], ["O", 0.8726, 0.3898, 0.4701], ["O", 0.9447, 0.9402, 0.7245], ["O", 0.4211, 0.8794, 0.8343], ["O", 0.2034, 0.7437, 0.604], ["O", 0.1229, 0.1276, 0.9875], ["O", 0.2422, 0.7495, 0.6895], ["O", 0.9961, 0.7994, 0.5505], ["O", 0.2616, 0.9421, 0.9591], ["Hf", 0.8836, 0.9257, 0.5726], ["O", 0.8656, 0.4194, 0.8568], ["Hf", 0.0985, 0.6556, 0.5499], ["O", 0.0346, 0.2036, 0.707], ["Hf", 0.8035, 0.9564, 0.779], ["O", 0.283, 0.4683, 0.9515], ["O", 0.0294, 0.5792, 0.6084], ["Hf", 0.8342, 0.7758, 0.6974], ["O", 0.0277, 0.5491, 0.5033], ["O", 0.6251, 0.1178, 0.9764], ["O", 0.5464, 0.4698, 0.5115], ["O", 0.0265, 0.58, 0.8042], ["O", 0.8036, 0.5995, 0.721], ["Al", 0.6404, 0.1248, 0.528], ["Hf", 0.5849, 0.7948, 0.6162], ["O", 0.4862, 0.8047, 0.6778], ["Hf", 0.6844, 0.508, 0.6775], ["O", 0.5087, 0.4889, 0.7022], ["Hf", 0.5251, 0.2853, 0.8965], ["O", 0.4433, 0.6738, 0.7539], ["O", 0.5345, 0.1271, 0.747], ["O", 0.2003, 0.7827, 0.7821], ["O", 0.7881, 0.5996, 0.9341], ["O", 0.1737, 0.5127, 0.8639], ["O", 0.1961, 0.2179, 0.5032], ["O", 0.5727, 0.2169, 0.5707], ["Hf", 0.109, 0.1586, 0.5569], ["O", 0.1315, 0.9572, 0.6655], ["Hf", 0.1325, 0.872, 0.9224], ["O", 0.3304, 0.162, 0.8006], ["Hf", 0.7973, 0.2654, 0.8217], ["O", 0.7001, 0.6897, 0.656], ["O", 0.8113, 0.1544, 0.6706]]}, "definitions": "The barrier for holes is the channel's valence edge less the insulator's, and that for electrons is the insulator's conduction edge less the channel's. By our own rule, the glass's valence edge passes over one filled level for every 20 anions, which in oxides usually puts it 0.2 to 0.7 eV under the highest, and with nitrogen can put it further. Its conduction edge passes over up to as many empty levels that are spread over fewer than ten atoms.", "run_times": ["r²SCAN and HSE06 on the channel's crystal in our DFT code (8 atoms): 120 s on 16 vCPUs (Intel Xeon).", "melt, quench and vibrations of the glass with PET-MAD, 6 runs (116 atoms): 1,861 to 2,797 s each on 4 vCPUs (AMD EPYC).", "r²SCAN relaxation of the glass in our DFT code, 6 runs (116 atoms): 190 to 754 s each on 16 vCPUs (AMD EPYC, Intel Xeon).", "levels of the glass in our DFT code, once with HSE06 and twice with dielectric-dependent PBE0, 6 runs (116 atoms): 586 to 992 s each on 16 vCPUs (AMD EPYC, Intel Xeon).", "melt and quench of the insulator on the channel with PET-MAD, 10 runs (220 atoms): 552 to 1,518 s each on 16 vCPUs (AMD EPYC, Intel Xeon).", "r²SCAN relaxation of the stack in our DFT code, 10 runs (220 atoms): 154 to 469 s each on 16 vCPUs (AMD EPYC, Intel Xeon)."]}